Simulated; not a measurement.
{"formula": "Ba2HfO4", "space_group": "Pbam", "property": "band gap under pressure", "method": {"name": "r²SCAN, from cells of slightly less and more volume with the shape and atoms relaxed, at 0 K", "program": "dft", "known_error": "In our tests of r²SCAN on nine mostly stiff crystals without moments, the gap's dE/d ln V was on average 1.0 eV from the measured one and its dE/dP 7 meV per GPa, though a soft crystal's error per GPa can be many times that."}, "notes": ["The slopes leave out spin–orbit coupling, which can change them.", "The remaining notes are on the crystal's structure and ground state.", "The gap in r²SCAN is typically 20 to 30% too narrow, by our tests."], "caution": "Some of these results are doubtful; see the notes after them.", "values": {"gap_slope_with_pressure_meV_per_GPa": 3.1, "gap_slope_with_log_volume_eV": -0.33, "least_direct_gap_slope_with_log_volume_eV": -1.25, "hydrostatic_bulk_modulus_GPa": 106}, "structure": {"cell": {"a": 6.434, "b": 10.695, "c": 3.423}, "sites": [["Ba", "4g", 0.0623, 0.3229, 0], ["Hf", "2b", 0, 0, 0.5], ["O", "4g", 0.1966, 0.0477, 0], ["O", "4h", 0.1274, 0.8236, 0.5]], "relaxed_in": "r²SCAN", "starting_structure": "a guess, made by putting other elements into a known structure and scaling its cell"}, "ground_state": {"method": "r²SCAN", "program": "dft", "energy_above_hull_meV_per_atom": 143, "band_gap_eV": 3.45, "band_gap_with_spin_orbit_eV": 3.45, "magnetic_order": "none"}, "notes_on_the_results": {"notes": ["With 2% less and more volume (steps of 0.02 in ln V), and the shape and atoms relaxed, the pressure changes by +2.22 and −2.03 GPa, which is a bulk modulus of 106 GPa. Each 1% of volume changes a by 0.27%, b by 0.43% and c by 0.30%.", "The r²SCAN gap changes by +4 meV when squeezed and by −9 meV when stretched, so dE/d ln V is −0.33 eV and dE/dP is 3.1 meV per GPa. The two sides differ, so that slope is rough.", "The least direct gap changes by +24 meV when squeezed and by −26 meV when stretched, so its dE/d ln V is −1.25 eV and its dE/dP is 11.8 meV per GPa.", "A slope of under 1 eV in the volume is within the method's error, so even its sign is unsure.", "The remaining notes are on the crystal's structure and ground state.", "The crystal lies 143 meV per atom above another structure of this formula, one from the Materials Project in space group I4/mmm."]}, "run_times": {"this_property": ["r²SCAN relaxation in a fixed cell, 6 runs (14 atoms, 162 k-points): from 8 s (1 step) to 22 s (3 steps) on 16 vCPUs (AMD EPYC), summing to 96 s.", "r²SCAN single point with band energies, 3 runs (14 atoms, 48 k-points, bands at 38 k-points): 18 to 19 s each on 4 vCPUs (AMD EPYC), summing to 55 s.", "Together these used 29 vCPU-minutes."]}}